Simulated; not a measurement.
{"formula": "PdPt9Cu2", "space_group": "P4/mmm", "property": "optical response and colour of a metal", "method": {"name": "r²SCAN", "program": "dft", "known_error": "In our tests on 21 metals, its reflectance near 633 nm missed the measured one by 4 percentage points in the median, but by 19 to 28 in copper, TiN and AuAl₂, and in an earlier test by 38 in VN."}, "notes": ["The spectrum is that of independent particles, without local fields or spin–orbit coupling. The free electrons' damping isn't calculated, but taken as 0.1 eV. The transitions between bands are smeared by 0.1 eV, and their lifetimes, which would smooth peaks and dips, are left out.", "A reflectance is a flat surface's at normal incidence, and the colour is that of its mirror reflection in daylight. They and ε are means over polarisations. The film is free-standing and has that mean ε, and the sunlight is AM1.5G. The sphere is far smaller than the wavelength, and a value for a range is a mean over photon energy.", "The lowest plasmon is taken as the first energy at which ε₁ rises through zero with an ε₂ under 2, or under 5 if that zero is sharp."], "values": {"unscreened_plasma_energy_of_free_electrons_eV": 5.61, "least_unscreened_plasma_energy_over_polarisations_eV": 5.16, "polarisation_of_plasmon_and_onset": "across c", "lowest_plasmon_eV": null, "interband_onset_eV": null, "reflectance_percent": {"450 nm": 68, "550 nm": 75, "633 nm": 76, "650 nm": 76}, "permittivity_at_633_nm": {"ε1": -21, "ε2": 22}, "interband_ε2": {"0.5 eV": 167, "0.75 eV": 102, "1 eV": 58, "1.25 eV": 37, "1.5 eV": 29, "2 eV": 21, "3 eV": 10, "5 eV": 4.4}, "plasmonic_quality_−ε1/ε2_at_633_nm": 0.95, "colour_CIELAB": {"L*": 89, "a*": -1, "b*": 4, "C*": 4}, "sunlight_absorbed_by_an_opaque_piece_percent": 22, "daylight_through_a_10_nm_film_percent": 19, "width_of_hyperbolic_range_eV": 0.0, "absorption_of_a_small_sphere_in_water_um2_per_um3": {"400 to 700 nm": 13, "700 to 1350 nm": 2.1}, "mean_interband_ε2_from_800_to_2500_nm": 70}, "structure": {"cell": {"a": 3.875, "c": 11.717}, "sites": [["Pd", "1a", 0, 0, 0], ["Pt", "1c", 0.5, 0.5, 0], ["Pt", "2e", 0, 0.5, 0.5], ["Pt", "2h", 0.5, 0.5, 0.3364], ["Pt", "4i", 0, 0.5, 0.1724], ["Cu", "2g", 0, 0, 0.3357]], "relaxed_in": "r²SCAN", "starting_structure": "a calculated one from the Alexandria database"}, "ground_state": {"method": "r²SCAN", "program": "dft", "energy_above_hull_meV_per_atom": 0, "magnetic_order": "none"}, "notes_on_the_results": {"notes": ["The free electrons' plasma energy is 5.61 eV (5.8 across c and 5.2 along c). The plasmon is given for light polarised across c, where the crystal conducts best. That polarisation's ε₁ first rises through zero at 6.16 eV, but with an ε₂ of 3.5 that is too damped to count as a plasmon. With such a loss a zero counts only if its width is under a fifth of its energy, and this one's width is 4.02 eV. That polarisation has no plasmon up to 24 eV.", "Up to 8 eV, the mean ε₂ of the transitions between bands has a local peak of 4.4 at 6.8 eV. For light polarised across c, the ε₂ of the transitions between bands is already over 1 at 0.3 eV, the lowest energy that is looked at, so no onset is given.", "The absorption of a small sphere of it in water has no strong, clear peak between 0.5 and 5 eV, but rises to 119 μm² per μm³ by 5 eV. The sphere's plasmon needs ε₁ near −3.5 and a small ε₂."]}, "run_times": {"this_property": ["r²SCAN single point with independent-particle optics (12 atoms, 324 k-points, 162-point k-mesh for the optics, 216 bands, k·p interpolation between the k-points): 2.6 min on 4 vCPUs (Intel Xeon)."]}}